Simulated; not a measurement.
{"formula": "Mg8Pd2Zn", "space_group": "Cm", "property": "orbital make-up of the electronic states", "method": {"name": "r²SCAN, with Löwdin's projections of the states", "program": "our DFT code", "known_error": "In our tests on 61 crystals, our DFT code and VASP agreed within 0.05 eV on a centre and 1 point on a share nine times in ten, but another choice of orbitals often changes a share by 10 to 60% of itself, and typically moves a centre by 0.1 eV, or by 0.3 for an early metal's d and 0.7 for a metal's p."}, "notes": ["Our DFT code projects the states on free atoms' orbitals, made orthogonal by Löwdin's method, and our own script averages over energy, so counts and shares are approximate.", "A shell's centre is the mean energy of the middle 80% of its filled states, over all its element's atoms, and its marks are the means around their 10% and 90% points. Its count includes its share of the bonds, so a formally empty shell has one too.", "In our tests against measurement (in arXiv:1505.05245 and arXiv:2007.11150), r²SCAN put the d states of Zn and Cd 1.6 to 3.2 eV too high.", "Energies are from the Fermi level, and states are counted down to −12 eV, or −17 for Zn 3d. A shell may have gaps between its marks, so its centre is a mean and needn't be a level. Weight in a distant band can pull a mark far out, and the centre too.", "Densities of states are of both spins, and are converged to about 5%, except beside narrow peaks and in dips. Those at the Fermi level are averaged over about 0.1 eV, so beside a steep edge they take in its tail."], "caution": "Some of these results are doubtful; see the notes after them.", "structure": {"cell": {"a": 15.204, "b": 4.574, "c": 6.514, "beta": 112.36}, "sites": [["Mg", "2a", 0, 0, 0], ["Mg", "2a", 0.0436, 0, 0.5474], ["Mg", "2a", 0.204, 0, 0.04], ["Mg", "2a", 0.3544, 0, 0.8415], ["Mg", "2a", 0.4118, 0, 0.3464], ["Mg", "2a", 0.6223, 0, 0.2236], ["Mg", "2a", 0.6833, 0, 0.7077], ["Mg", "2a", 0.8315, 0, 0.5196], ["Pd", "2a", 0.2028, 0, 0.4546], ["Pd", "2a", 0.5205, 0, 0.7797], ["Zn", "2a", 0.8378, 0, 0.1]], "relaxed_in": "r²SCAN", "starting_structure": "a calculated one from the Alexandria database"}, "values": {"filled_shells": {"Pd 4d": {"electrons_per_atom": 9.7, "centre_eV": -3.25, "lower_mark_eV": -3.9, "upper_mark_eV": -2.5}, "Zn 3d": {"electrons_per_atom": 10.0, "centre_eV": -7.54, "lower_mark_eV": -7.6, "upper_mark_eV": -7.5}}, "states_at_the_fermi_level_per_eV_per_atom": 0.33, "mean_states_per_eV_per_atom_in_ranges_from_the_fermi_level": {"−1.5 to 0 eV": 0.36, "−0.3 to 0 eV": 0.36, "0 to 0.3 eV": 0.31, "0 to 1.5 eV": 0.3}, "shares_at_the_fermi_level_percent": {"Pd 4d": 5, "the rest": 95}, "states_at_the_fermi_level_per_eV_per_atom_of_its_element": {"Pd 4d": 0.094, "Zn 3d": 0.004}}, "ground_state": {"method": "r²SCAN", "program": "our DFT code", "energy_above_hull_meV_per_atom": 37, "magnetic_order": "none"}, "notes_on_the_results": {"notes": ["Within 1.5 eV of the Fermi level the density of states, per eV and atom and averaged over about 0.1 eV, is highest (0.37) at −0.80 eV. Within 1.5 eV of the Fermi level it is lowest (0.28) at +1.30 eV.", "The rest of the states lies in shells that aren't named, such as most elements' outer s, or in no orbital, as between the atoms. At the Fermi level it is so large that the named shells are a poor description. Most metals' empty p shells aren't projected on, so their neighbours' counts and shares take in part of that weight.", "The remaining notes are on the crystal's structure and ground state.", "The crystal's relaxation began in space group P1 with 11 atoms in the primitive cell, and ended within 0.03 Å of the higher symmetry of space group Cm."]}, "run_times": {"this_property": ["Our DFT code, r²SCAN single point with density of states (11 atoms, 240 k-points, 1,650-point k-mesh for the density of states): 1.9 min on 16 vCPUs (AMD EPYC)."]}}